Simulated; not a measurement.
{"formula": "Nb2O2(Se2O5)(SeO3)2", "space_group": "Pc", "property": "Pockels effect", "method": {"name": "r²SCAN perturbation theory for χ⁽²⁾, the Raman tensors, the Born charges and the vibrations at Γ, in a clamped cell at 0 K and at low optical frequency", "program": "The DFT code, with our own scripts for combining those by Veithen, Gonze and Ghosez's formula", "known_error": "In our tests on ten bulk crystals with gaps over 1.5 eV in r²SCAN, a main entry was typically 16% from the measured one and 0.6 to 1.3 times it, but three or four times off against films of AlN and GaN, and other entries were rougher."}, "notes": ["r is in Voigt's notation, with x along a, y along b and z normal to both. Symmetry gives the entries that aren't listed, and all change sign in the inverted crystal.", "Each largest value is over all polarisations of the light and directions of the field. The field's sense, which isn't given, is the one that makes r positive, and its parts' signs follow that.", "A field E changes the refractive index n by −n³rE/2.", "The electrons' and the ions' parts are given for the six largest entries only.", "The remaining notes are on the crystal's structure and ground state.", "The gap in r²SCAN is typically 20 to 30% too narrow, by our tests."], "caution": "Some of these results are doubtful; see the notes after them.", "values": {"largest_r_pm_per_V": 2.32, "largest_n3r_pm_per_V": 18.9, "largest_n3r_over_the_permittivity_along_the_field_pm_per_V": 1.43, "of_the_largest_r": {"light_polarised": "at θ = 51° from z and φ = 109° from x", "field": "at θ = 58° from z and φ = 63° from x", "electrons_part_pm_per_V": 0.49, "ions_part_pm_per_V": 1.83, "clamped_permittivity_along_the_field": 14.0}, "of_the_largest_n3r_over_the_permittivity": {"light_polarised": "at θ = 47° from z and φ = 113° from x", "field": "at θ = 64° from z and φ = 80° from x", "refractive_index": 2.016, "r_pm_per_V": 2.23, "electrons_part_pm_per_V": 0.51, "ions_part_pm_per_V": 1.71, "clamped_permittivity_along_the_field": 12.8}, "r_pm_per_V": {"r21": 1.62, "r42": 1.62, "r33": 1.5, "r23": 0.89, "r62": -0.69, "r53": -0.54, "r51": -0.39, "r11": -0.37, "r31": -0.24, "r13": -0.22}, "electrons_parts_pm_per_V": {"r21": -0.1, "r42": 0.33, "r33": 0.63, "r23": 0.34, "r62": -0.09, "r53": -0.26}, "ions_parts_pm_per_V": {"r21": 1.72, "r42": 1.29, "r33": 0.87, "r23": 0.55, "r62": -0.6, "r53": -0.28}, "refractive_indices_for_light_polarised": {"along b": 1.99, "at θ = 8° from z and φ = 180° from x": 2.035, "at θ = 82° from z and φ = 0° from x": 2.122}}, "structure": {"cell": {"a": 11.461, "b": 6.724, "c": 7.59, "beta": 108.95}, "sites": [["Nb", "2a", 0, 0.0043, 0], ["Nb", "2a", 0.3496, 0.4932, 0.8893], ["Se", "2a", 0.0126, 0.4442, 0.7393], ["Se", "2a", 0.336, 0.0567, 0.1524], ["Se", "2a", 0.6613, 0.4824, 0.4333], ["Se", "2a", 0.6739, 0.0709, 0.7794], ["O", "2a", 0.0034, 0.0781, 0.2282], ["O", "2a", 0.011, 0.2871, 0.5592], ["O", "2a", 0.168, 0.4784, 0.8323], ["O", "2a", 0.1828, 0.0144, 0.0538], ["O", "2a", 0.3327, 0.2156, 0.3279], ["O", "2a", 0.3552, 0.4212, 0.6647], ["O", "2a", 0.3595, 0.2133, 0.9899], ["O", "2a", 0.5305, 0.4727, 0.5034], ["O", "2a", 0.5879, 0.0995, 0.3288], ["O", "2a", 0.6775, 0.246, 0.964], ["O", "2a", 0.7669, 0.4157, 0.626], ["O", "2a", 0.8205, 0.0212, 0.3891], ["O", "2a", 0.9921, 0.287, 0.9028]], "relaxed_in": "r²SCAN", "starting_structure": "a calculated one from the Materials Project"}, "ground_state": {"method": "r²SCAN", "program": "dft", "energy_above_hull_meV_per_atom": 0, "magnetic_order": "none"}, "notes_on_the_results": {"notes": ["The electrons' response keeps r²SCAN's own gap, which is about 2.8 eV on its k-mesh, though a mesh can miss the band edges. The cell is clamped, as above its acoustic resonances, so the part that a piezoelectric strain adds is left out.", "With the force constants stiffer by an assumed error of 0.06 eV/Å², the largest r would be about 2.17 pm/V. With them as much softer, it could change far more.", "The product n³r is largest for about the same light and field as r.", "With the force constants stiffer by an assumed error of 0.06 eV/Å², the r in the largest n³r over the permittivity would be about 2.08 pm/V. With them as much softer, it could change far more."]}, "run_times": {"this_property": ["r²SCAN DFPT Raman tensors and χ⁽²⁾ with their ground state (38 atoms, 24 k-points, 60-point k-mesh for the density and further k-points of its own for the field's response): 15 s on one H100 GPU.", "r²SCAN DFPT Γ-point phonons, permittivity and Born charges with their ground state (38 atoms, 24 k-points, further k-points of its own for the field's response): 11 s on one H100 GPU.", "Together these used 26 s of an H100."]}}